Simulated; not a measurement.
{"formula": "Fr3Lu(PO4)2", "space_group": "P-3m1", "property": "point defect", "of": {"defect": "Hf on Lu's site"}, "method": {"name": "HSE06 supercell at one k-point, with the atoms held where r²SCAN left them after a search in PBEsol, and corrected for its size", "program": "VASP 6.6.1, with our DFT code for the band gap and the permittivities, and pydefect 0.10.1 for the correction", "known_error": "Twenty donors' levels were 0.13 eV from measured ones on average, but the eight deeper than 0.1 eV were 0.3 off and the worst 1.2."}, "notes": ["Charges from +1 to −1 were calculated, in a supercell of 56 atoms whose images lie 10.5 Å apart. There, at one mean-value k-point, away from Γ, VASP relaxed eleven defect structures with PBEsol, and then, with r²SCAN, the best at each charge that the defect held. A relaxation stops, often at its first step in the second functional, once it is predicted to gain under 4 meV more in the first or 8 meV in the second, and that gain is counted. One that runs out of steps may have up to 50 meV left. The size correction (after Kumagai and Oba) uses a static permittivity of 9.5 to 11.4 by axis.", "Where Hf has a partly filled d or f shell, its levels are less sure, since its structures and spins come from semilocal functionals, and a hybrid too can misplace such a shell.", "Only the nearest neighbours are listed, so longer bonds may be left out.", "The remaining notes are on the crystal's structure and ground state.", "Nearly all the compounds of Fr from which the hull is built are copies of like elements' compounds, so a missing competing phase is likelier than usual.", "The gap in r²SCAN is typically 20 to 30% too narrow, by our tests."], "caution": "Some of these results are doubtful; see the notes after them.", "values": {"host_band_gap_eV": 6.08, "stable_charges": [1, 0], "further_charges_may_be_stable": true, "transition_levels": [{"charges": "+1/0", "above_valence_band_eV": 5.42, "below_conduction_band_eV": 0.66}]}, "structure": {"cell": {"a": 5.768, "c": 8.76}, "sites": [["Fr", "1a", 0, 0, 0], ["Fr", "2d", "1/3", "2/3", 0.2264], ["Lu", "1b", 0, 0, 0.5], ["P", "2d", "1/3", "2/3", 0.6967], ["O", "2d", "1/3", "2/3", 0.8714], ["O", "6i", 0.1865, 0.8135, 0.6382]], "relaxed_in": "r²SCAN", "starting_structure": "a guess, made by putting other elements into a known structure and scaling its cell"}, "ground_state": {"method": "r²SCAN", "program": "our DFT code", "energy_above_hull_meV_per_atom": 0, "magnetic_order": "none"}, "notes_on_the_results": {"notes": ["VASP then ran HSE06 on two of the defect's structures and on the perfect cell, with the atoms held. Those are the states that were stable in r²SCAN or might become so, with any other spin that lay lowest in PBEsol but that neither of the two could hold, and the hybrid hasn't tested any other charge. The valence-band top is the perfect cell's highest level, moved by r²SCAN's step from its k-point to the true top, and the gap of 6.1 eV is HSE06's by our DFT code. These values leave out spin–orbit coupling, which hardly changes the ground state's gap.", "As the Fermi level rises through the gap, the defect's charge goes from +1 to 0. (+1/0) lies 5.42 eV above the valence-band top and 0.66 eV below the conduction-band bottom. No negative state was found to be stable in the gap (but no starting structure put a second electron into the first one's distortion).", "Counting from the valence-band top, the study from r²SCAN's energies, in the same gap, has (+1/0) at 4.60 eV. That study's energy at a charge of 0 isn't plain r²SCAN's, whose self-interaction tends to spread a carrier. The trapped electron's energy is taken from its orbital, as calculated in the same structure without that carrier. Not all of that study's levels are settled.", "At a charge of +1, it has 6 O at 2.10 Å, where Lu had 6 O at 2.22 Å. At a charge of 0, with one unpaired electron and 87% of the atoms' spin on one Hf, it has 6 O at 2.16 Å, where Lu had 6 O at 2.22 Å.", "With self-interaction taken out, the study in r²SCAN traps an electron 1.49 eV from the conduction-band bottom, at a charge of 0. Methods can differ by half an eV or more on such a carrier, even on one structure.", "HSE06 often makes so wide a gap too narrow, by a few tenths of an eV or, in the widest, by over 2 eV, so levels may lie further from one edge or both than is given, and one just inside the true gap may be missed."]}, "run_times": {"this_property": ["Our DFT code, r²SCAN single point (14 atoms, 48 k-points): 12 s on 4 vCPUs (Intel Xeon).", "Our DFT code, HSE06 single point with band energies (14 atoms, 36 k-points, bands at 2 k-points): 2.6 min on 16 vCPUs (Intel Xeon).", "Our DFT code, r²SCAN single point with band energies (14 atoms, 100 k-points, bands at 4 k-points): 16 s on 4 vCPUs (Intel Xeon).", "Our DFT code, r²SCAN DFPT Γ-point phonons, permittivity and Born charges with their ground state (14 atoms, 48 k-points, 4×4×4 k-mesh for the field's response in a reduced basis): 3.2 min on 16 vCPUs (AMD EPYC).", "pydefect, finite-size charge corrections, 19 runs: 2 to 3 s each on 4 vCPUs, summing to 43 s.", "Its runs, timed or not, include those on the perfect crystal, and the semilocal search for the defect's structures."]}}